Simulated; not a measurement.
{"material": "amorphous Si₄₃N₃₄C₂₃ at 2.397 g/cm³", "family": "covalent amorphous films", "design": {"base": "Si", "second": "C", "second_percent": 23, "third": "N", "third_percent": 34, "fourth": null, "fourth_percent": 0, "packing": 83}, "nominal_atomic_percent": {"C": 23.0, "N": 34.0, "Si": 43.0}, "method": "One cell of this glass, which learned potentials quenched from the melt and DFT then relaxed. One cell's values scatter about the glass's. Springs hindered gas molecules from forming while it was hot, and where there is Si they also hinder any O from bonding to C or H. The density is an input. So fast a quench leaves far more dangling bonds than a real film has, and the composition may really crystallise or unmix. VASP then calculated the cells in r²SCAN+rVV10 at one k-point, without spin. A cell counts as relaxed if no force is over 0.15 eV/Å. A learned potential proposes how the ions follow a strain or a field, and directions in which it slides are pinned. That can leave one cell's modulus a fifth too high. The moduli are Voigt's averages, an upper bound. Neighbours are counted within 0.4 Å of the sum of their covalent radii but not across four-membered rings, and their means are over the atoms other than hydrogen. The mean bond length averages each kind of bond's median, and leaves out bonds to hydrogen. The formation energy is from the elements' crystals and molecules, whose runs had their own cutoff and k-meshes, with no correction. The electrons' responses are plain r²SCAN's. The spectrum is of independent electrons on a finer mesh, with the empty bands raised by HSE06's shift. The index is at 633 nm, from ε∞ in a finite field, with that spectrum's dispersion. A defect's absorption can pull a cell's index below √ε∞.", "check_against_measurements": {"summary": "Against measurements on deposited films, at their measured densities, this method's mean error, and its root-mean-square error in a change, were: Young's modulus 15% high and 31% (9 cases, and 4 with no value); index 31% high and 76% (10 cases, and 7 with no value); dielectric constant κ 4% low and 23% (13 cases, and 1 with no value). Over amorphous materials of all sorts, they were 1% high and 2% for 50 bond lengths, and 1% high and 13% for 53 coordination numbers. The index did no better than predicting no change. No formation energy or thermal conductivity was compared.", "properties": {"Young's modulus": {"bar": "missed, with an error in a change of 31%, against a bar of 22% and 143% for predicting no change", "least_change_taken_as_resolved": "37%"}, "dielectric constant κ": {"bar": "missed, with an error in a change of 23%, against a bar of 15% and 40% for predicting no change", "least_change_taken_as_resolved": "27%"}, "mean bond length": {"bar": "missed, with an error in a change of 2.7% among films, against a bar of 2% and 22% for predicting no change", "least_change_taken_as_resolved": "4%"}, "mean coordination number": {"bar": "missed, with an error in a change of 13% (15% among films), against a bar of 10% and 69% for predicting no change", "least_change_taken_as_resolved": "17%"}}, "failed": {"refractive index": "an error in a change of 76%, against a bar of 3.5% and 18% for predicting no change"}}, "atoms_in_the_cell": {"C": 23, "N": 34, "Si": 43}, "density_g_per_cm3": 2.397, "youngs_modulus_gpa": 173.303, "mean_coordination": 3.54, "mean_bond_length_angstrom": 1.824, "formation_energy_ev_per_atom": -0.345, "pressure_gpa": -7.226, "bulk_modulus_gpa": 92.073, "shear_modulus_gpa": 73.044, "failures": [], "structure_from_the_learned_potential": {"cubic_cell_side_angstrom": 11.074, "positions_angstrom": {"C": [[8.004, 5.21, 5.507], [5.296, 1.858, 0.681], [11.012, 8.305, 3.72], [0.244, 6.448, 0.17], [7.453, 1.86, 2.026], [1.722, 8.802, 9.479], [2.387, 8.778, 1.316], [4.54, 4.504, 8.685], [9.968, 3.855, 3.462], [11.047, 9.686, 1.148], [6.741, 1.922, 0.649], [0.192, 0.577, 9.976], [8.9, 7.407, 1.717], [6.54, 6.296, 8.09], [0.604, 9.531, 3.827], [4.647, 2.142, 1.924], [4.473, 8.156, 8.666], [0.661, 3.266, 10.398], [0.235, 10.512, 4.839], [3.735, 7.297, 7.852], [3.563, 4.775, 9.552], [9.095, 4.759, 8.363], [7.437, 7.346, 1.855]], "N": [[3.207, 1.212, 9.236], [2.414, 3.039, 7.176], [4.656, 1.9, 7.077], [8.551, 0.049, 0.162], [10.551, 9.752, 7.8], [8.815, 2.459, 9.596], [6.39, 2.744, 4.595], [2.755, 5.099, 10.358], [6.296, 1.062, 9.171], [5.003, 4.731, 6.019], [9.475, 7.096, 7.22], [6.266, 10.068, 1.972], [1.108, 8.045, 6.423], [4.62, 10.378, 10.527], [5.973, 5.899, 0.049], [6.613, 0.255, 6.102], [2.075, 1.379, 0.782], [2.067, 0.193, 6.559], [8.815, 9.692, 5.724], [2.318, 0.503, 3.3], [7.4, 9.005, 7.6], [8.524, 4.918, 0.54], [10.402, 1.601, 1.646], [1.654, 3.142, 2.461], [0.933, 5.993, 8.507], [6.386, 4.555, 2.871], [6.437, 8.797, 4.649], [7.635, 2.319, 6.983], [0.987, 2.373, 5.06], [8.7, 9.972, 2.929], [8.828, 1.245, 4.366], [10.981, 4.675, 6.254], [10.614, 2.412, 7.682], [3.561, 8.728, 0.738]], "Si": [[11.005, 7.184, 5.069], [6.959, 5.513, 1.516], [9.732, 5.024, 4.887], [6.97, 8.831, 3.101], [5.215, 9.42, 0.777], [9.905, 8.758, 2.305], [8.942, 3.01, 7.784], [9.414, 10.686, 4.508], [0.755, 9.798, 6.507], [6.417, 8.036, 8.698], [0.357, 9.995, 9.224], [7.666, 11.07, 1.752], [1.822, 7.448, 7.976], [6.507, 4.485, 4.785], [9.739, 6.109, 0.881], [9.128, 8.836, 7.191], [0.73, 2.528, 1.107], [1.602, 10.117, 2.403], [6.188, 5.113, 9.567], [10.273, 0.167, 0.508], [4.931, 5.946, 7.3], [0.74, 3.177, 6.608], [7.069, 9.665, 5.931], [6.099, 2.774, 2.891], [9.15, 2.277, 2.815], [7.451, 1.632, 5.353], [4.152, 3.543, 7.035], [1.019, 5.233, 10.144], [0.906, 8.221, 0.249], [2.902, 1.791, 2.233], [8.084, 5.901, 7.182], [1.54, 0.731, 4.889], [4.78, 0.943, 10.119], [10.607, 2.191, 9.396], [0.518, 3.236, 3.689], [1.847, 1.537, 10.215], [7.645, 1.293, 10.311], [3.544, 9.091, 9.969], [10.538, 5.697, 7.652], [3.029, 1.384, 7.483], [8.287, 4.256, 10.001], [6.257, 1.29, 7.459], [6.447, 7.631, 0.053]]}}, "structure_relaxed_by_dft": {"cubic_cell_side_angstrom": 11.074, "positions_angstrom": {"C": [[8.015, 5.192, 5.511], [5.288, 1.885, 0.682], [11.005, 8.299, 3.776], [0.253, 6.457, 0.179], [7.459, 1.867, 2.027], [1.749, 8.841, 9.403], [2.319, 8.763, 1.255], [4.566, 4.498, 8.657], [9.993, 3.864, 3.469], [0.006, 9.793, 1.277], [6.735, 1.949, 0.645], [0.163, 0.532, 9.979], [8.931, 7.403, 1.743], [6.58, 6.27, 8.109], [0.609, 9.509, 3.875], [4.645, 2.142, 1.931], [4.502, 8.135, 8.646], [0.655, 3.272, 10.41], [0.203, 10.513, 4.87], [3.771, 7.274, 7.848], [3.586, 4.767, 9.539], [9.108, 4.77, 8.377], [7.419, 7.377, 1.796]], "N": [[3.194, 1.182, 9.242], [2.427, 3.025, 7.165], [4.661, 1.88, 7.094], [8.552, 0.065, 0.172], [10.513, 9.779, 7.74], [8.813, 2.458, 9.595], [6.403, 2.732, 4.599], [2.779, 5.098, 10.338], [6.304, 1.051, 9.173], [5.025, 4.703, 6.016], [9.505, 7.099, 7.178], [6.267, 10.061, 1.902], [1.101, 8.058, 6.45], [4.615, 10.361, 10.474], [5.969, 5.874, 0.036], [6.624, 0.249, 6.118], [2.057, 1.32, 0.801], [2.04, 0.186, 6.573], [8.775, 9.666, 5.686], [2.293, 0.485, 3.313], [7.392, 8.976, 7.58], [8.527, 4.925, 0.538], [10.393, 1.636, 1.654], [1.676, 3.126, 2.459], [0.951, 5.995, 8.523], [6.413, 4.546, 2.881], [6.392, 8.821, 4.596], [7.65, 2.32, 6.984], [0.982, 2.372, 5.061], [8.659, 9.965, 2.925], [8.829, 1.238, 4.355], [10.99, 4.687, 6.256], [10.625, 2.416, 7.678], [3.488, 8.787, 0.714]], "Si": [[10.971, 7.232, 5.17], [6.969, 5.513, 1.519], [9.739, 5.043, 4.873], [6.989, 8.848, 3.062], [5.172, 9.412, 0.748], [9.929, 8.738, 2.34], [8.963, 3.012, 7.787], [9.398, 10.672, 4.501], [0.742, 9.838, 6.555], [6.451, 8.023, 8.704], [0.048, 9.777, 9.371], [7.662, 0.008, 1.735], [1.824, 7.477, 8.001], [6.518, 4.471, 4.785], [9.762, 6.115, 0.912], [9.128, 8.856, 7.162], [0.731, 2.537, 1.1], [1.545, 10.112, 2.446], [6.211, 5.082, 9.557], [10.277, 0.203, 0.53], [4.969, 5.913, 7.3], [0.742, 3.179, 6.609], [7.045, 9.649, 5.898], [6.104, 2.768, 2.9], [9.159, 2.301, 2.816], [7.464, 1.621, 5.355], [4.158, 3.52, 7.026], [1.015, 5.225, 10.169], [0.744, 8.309, 0.078], [2.89, 1.768, 2.235], [8.107, 5.899, 7.173], [1.518, 0.724, 4.902], [4.781, 0.944, 10.122], [10.63, 2.159, 9.403], [0.548, 3.253, 3.688], [1.811, 1.43, 10.229], [7.644, 1.289, 10.322], [3.503, 9.12, 9.876], [10.562, 5.691, 7.674], [3.023, 1.361, 7.493], [8.331, 4.236, 10.015], [6.275, 1.289, 7.466], [6.436, 7.606, 0.083]]}}, "run_times": ["melt and quenches on learned NEPs in LAMMPS, and an anneal on PET-MAD-S 1.6, 6 runs (100 atoms): 3,856 to 4,401 s each on 4 vCPUs (AMD EPYC, Intel Xeon).", "r²SCAN+rVV10 relaxation in VASP, 6 runs (100 atoms): 387 to 4,501 s each on 16 vCPUs (AMD EPYC, Intel Xeon).", "r²SCAN response to a field in VASP, with no result, 2 runs: 91 to 93 s each on 16 vCPUs (AMD EPYC).", "r²SCAN+rVV10 elastic constants in VASP, 6 runs (100 atoms): 861 to 1,676 s each on 16 vCPUs (AMD EPYC, Intel Xeon).", "HSE06 levels in VASP, 4 runs (100 atoms): 170 to 1,177 s each on 16 vCPUs (AMD EPYC, Intel Xeon).", "r²SCAN optical spectrum in VASP, 4 runs (100 atoms): 576 to 1,031 s each on 16 vCPUs (AMD EPYC).", "r²SCAN response to a field in VASP, 2 runs (100 atoms): 959 to 1,262 s each on 16 vCPUs (AMD EPYC, Intel Xeon).", "r²SCAN response to a field in VASP (again, by damped steps, as the Born charges had missed their sum rule) (100 atoms): 5,055 s on 16 vCPUs (AMD EPYC).", "r²SCAN+rVV10 force constants in VASP (100 atoms): 468 s on 16 vCPUs (Intel Xeon).", "r²SCAN response to a field in VASP (again, by damped steps, as the Born charges had missed their sum rule), with no result: 10,491 s on 16 vCPUs (AMD EPYC)."]}